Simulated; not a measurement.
{"formula": "I2O5", "space_group": "P2_1/c", "property": "Bader charges", "method": {"name": "r²SCAN, with Bader's analysis of the density", "program": "our DFT code", "known_error": "In our tests on over 100 crystals, our DFT code's and VASP's mean charges of an element differed by 0.01 e in the median, and by about 0.3 e at most, in perchlorates, where our DFT code's match a calculation with all the electrons."}, "notes": ["Sites are numbered by element in the order of the structure's list, and are given only where an element's atoms differ by 0.05 e or more.", "A Bader charge is not an oxidation state: in a salt it's usually smaller, and in an alloy it also counts how the atoms share the space.", "Our own script averages the atoms' charges, and gives any maximum of the density on a bond between two like atoms of a non-metal or metalloid to those atoms.", "The values leave out spin–orbit coupling.", "The remaining notes are on the crystal's structure and ground state.", "The gap in r²SCAN is typically 20 to 30% too narrow, by our tests."], "structure": {"cell": {"a": 11.034, "b": 5.068, "c": 8.237, "beta": 107.25}, "sites": [["I", "4e", 0.126, 0.1188, 0.2157], ["I", "4e", 0.3739, 0.6783, 0.1589], ["O", "4e", 0.0145, 0.6544, 0.6545], ["O", "4e", 0.1958, 0.0367, 0.4341], ["O", "4e", 0.2497, 0.5305, 0.6209], ["O", "4e", 0.3095, 0.0066, 0.7968], ["O", "4e", 0.4897, 0.6429, 0.8339]], "relaxed_in": "r²SCAN", "starting_structure": "a calculated one from the Materials Project"}, "values": {"mean_charges_e": {"I": 2.76, "O": -1.1}, "charges_of_unlike_sites_e": {"O1": -1.12, "O2": -1.1, "O3": -1.12, "O4": -1.07, "O5": -1.12}, "mean_basin_volumes_Å3": {"I": 16.0, "O": 15.6}}, "ground_state": {"method": "r²SCAN", "program": "our DFT code", "energy_above_hull_meV_per_atom": 0, "magnetic_order": "none"}, "run_times": {"this_property": ["Our DFT code, r²SCAN single point with Bader charges (28 atoms, 96 k-points): 19 s on 16 vCPUs (AMD EPYC)."]}}